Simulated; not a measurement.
{"formula": "CsYZnSe3", "space_group": "Cmcm", "property": "Seebeck coefficient against doping and temperature", "of": {"carriers": "electrons"}, "method": {"name": "Boltzmann equation at a constant relaxation time, on r²SCAN's bands with spin–orbit coupling and without rVV10", "program": "The DFT code and BoltzTraP2 26.3.1", "known_error": "In our only tests with gaps over 1 eV in r²SCAN, on three oxides and TiCoSb, whose gaps reach 2.2 eV, it fell short of all 14 measured coefficients, typically by a third. Our checks add no k-points between the lines that a note describes, so a value can occasionally be off by several times what they show, above all where many bands cross near an edge, as in a supercell."}, "notes": ["Each mass is that of one parabolic band with as many electrons and the same conductivity or Seebeck coefficient.", "While one sign of carrier conducts, the coefficient depends on how the relaxation time changes with energy, and not on its length. The second set of values has scattering in proportion to the density of states, which in doped crystals missed measurements by more, nearly always falling short, and sometimes had the wrong sign.", "The highest power factor is sought among the dopings of 10¹⁷ to 10²¹ per cm³ that give the coefficient the carriers' own sign, and leave the Fermi level within 0.5 eV of the gap.", "Doping only moves the Fermi level in the static crystal's bands, which is crude at 10²¹ per cm³. Phonon drag and polarons are left out, and whether the crystal can be so doped or so heated isn't calculated.", "The remaining notes are on the crystal's structure and ground state.", "The gap in r²SCAN+rVV10 is typically 20 to 30% too narrow, by our tests."], "caution": "Some of these results are doubtful; see the notes after them.", "structure": {"cell": {"a": 4.129, "b": 15.784, "c": 10.908}, "sites": [["Cs", "4c", 0, 0.2589, 0.25], ["Y", "4a", 0, 0, 0], ["Zn", "4c", 0, 0.5409, 0.25], ["Se", "4c", 0, 0.946, 0.25], ["Se", "8f", 0, 0.3807, 0.5587]], "relaxed_in": "r²SCAN+rVV10", "starting_structure": "a measured one from the Crystallography Open Database"}, "values": {"net_doping_per_cm3": [1e+18, 1e+19, 1e+20, 1e+21], "seebeck_coefficient_microvolt_per_K": {"300 K": [-503, -308, -138, -39], "600 K": [-597, -400, -209, -70], "900 K": [-651, -453, -259, -99]}, "seebeck_coefficient_with_scattering_by_density_of_states_microvolt_per_K": {"300 K": [-433, -241, -96, 2], "600 K": [-541, -345, -164, -17], "900 K": [-594, -397, -205, -38]}, "seebeck_coefficient_by_axis_microvolt_per_K": {"a": {"300 K": [-506, -312, -141, -35], "600 K": [-600, -403, -212, -67], "900 K": [-652, -454, -260, -96]}, "b": {"300 K": [-452, -256, -75, 0], "600 K": [-524, -326, -134, -9], "900 K": [-570, -372, -178, -40]}, "c": {"300 K": [-514, -319, -143, null], "600 K": [-603, -406, -214, null], "900 K": [-660, -462, -268, null]}}, "conductivity_over_relaxation_time_1e18_per_ohm_m_s": {"300 K": [0.044, 0.43, 4.1, 33], "600 K": [0.04, 0.4, 3.9, 32], "900 K": [0.037, 0.37, 3.6, 30]}, "conductivity_over_relaxation_time_by_axis_1e18_per_ohm_m_s": {"a": {"300 K": [0.099, 0.99, 9.6, 79], "600 K": [0.094, 0.93, 9.2, 76], "900 K": [0.087, 0.87, 8.5, 70]}, "b": {"300 K": [0.011, 0.1, 0.67, 1.1], "600 K": [0.0059, 0.057, 0.45, 1.1], "900 K": [0.0038, 0.037, 0.31, 1.1]}, "c": {"300 K": [0.021, 0.21, 2.1, null], "600 K": [0.02, 0.2, 2.0, null], "900 K": [0.019, 0.19, 1.9, null]}}, "fermi_level_above_the_conduction_band_bottom_eV": {"300 K": [-0.08, -0.02, 0.06, 0.3], "600 K": [-0.23, -0.1, 0.03, 0.29], "900 K": [-0.39, -0.21, -0.02, 0.26]}, "conductivity_mass_in_electron_masses": {"300 K": [0.65, 0.65, 0.68, 0.86], "600 K": [0.7, 0.71, 0.73, 0.89], "900 K": [0.77, 0.77, 0.79, 0.95]}, "seebeck_mass_in_electron_masses": {"300 K": [1.1, 1.1, 1.2, 1.3], "600 K": [1.1, 1.1, 1.1, 1.2], "900 K": [1.1, 1.1, 1.1, 1.2]}, "highest_power_factor_over_relaxation_time_1e10_W_per_m_K2_s": {"300 K": 7.9, "600 K": 19, "900 K": 32}, "doping_at_that_power_factor_per_cm3": {"300 K": 1e+20, "600 K": 2e+20, "900 K": 4e+20}, "seebeck_coefficient_at_that_power_factor_microvolt_per_K": {"300 K": -138, "600 K": -149, "900 K": -146}, "gap_of_these_bands_eV": 2.5}, "ground_state": {"method": "r²SCAN+rVV10", "program": "dft", "energy_above_hull_meV_per_atom": 0, "magnetic_order": "none"}, "notes_on_the_results": {"notes": ["The bands have a gap of 2.50 eV, against a gap of 2.59 eV without spin–orbit coupling.", "Within 0.3 eV of their bottom, the conduction bands have minima at the zone-boundary point k = (0, 1, 0) (one valley), at Γ (one valley, 0.05 eV higher) and at the zone-boundary point k = (0.5, 0.5, 0) (one valley, 0.27 eV higher). Here k is in the reciprocal axes of the conventional cell. Valleys with a barrier of under 15 meV between them count as one. Where two bands cross, the interpolation can make the crossing look like a valley.", "The sums count the calculated bands' states within 1.2 eV of the band edges, with BoltzTraP2's limit on the Fermi function's argument (fd._FD_XMAX) set to 60. For the second set, our script finds the mean squared velocity at each energy in bins of 0.005 meV, on up to eight randomly shifted k-meshes.", "BoltzTraP2 interpolated the bands from 216 k-points that symmetry leaves distinct, and misses further points near the edges by about 1 meV. The crystal's lattice planes lie up to 10.9 Å apart, so each k-point near a band edge was put on a line of 12 across the zone, at right angles to those planes. As a check, the sums were repeated with lines of half as many, and with a Fourier series that is smoother from one line to the next, each time with other random shifts. That changes the given tables of Seebeck coefficients and conductivities by 4% or less, with a coefficient's size taken as at least 86 μV/K and at most 500. Any that it changes by over 5%, or doesn't give, is null, as is an axis's coefficient wherever its conductivity is. So is any mass or power factor that rests on one, or itself changes by over 10%, or whose best doping isn't settled.", "The values without an axis are for grains of all orientations side by side. It can conduct under 5% as well along b as it does at best, so the coefficient there is of little use."]}, "run_times": {"this_property": ["r²SCAN single point, 2 runs (12 atoms): 7 s (48 k-points) and 11 s (120 k-points) on 4 vCPUs (AMD EPYC).", "r²SCAN single point with band energies (12 atoms, 48 k-points, bands at 49 k-points): 7 s on 16 vCPUs (Intel Xeon).", "r²SCAN single point with band energies (12 atoms, 48 k-points, bands at 8 k-points): 14 s on 4 vCPUs (Intel Xeon).", "r²SCAN+SOC single point with band energies, 3 runs (12 atoms, 48 k-points): from 21 s (bands at 28 k-points) to 33 s (bands at 62 k-points) on 16 vCPUs (AMD EPYC), summing to 87 s.", "r²SCAN+SOC single point with band energies (12 atoms, 48 k-points, bands at 106 k-points): 46 s on 16 vCPUs (Intel Xeon).", "BoltzTraP2, band interpolation and Boltzmann transport, 3 runs (12 atoms, 12 bands): from 13 s to 15 s (both of those: 216 irreducible k-points) on 4 vCPUs (AMD EPYC), summing to 42 s.", "BoltzTraP2, band interpolation and search for valleys (12 atoms, 12 bands, 116 irreducible k-points): 2 s on 4 vCPUs (Intel Xeon).", "Together these used 42 vCPU-minutes."]}}